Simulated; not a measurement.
{"formula": "Gd2MoO6", "space_group": "I-42m", "property": "dielectric response", "method": {"name": "r²SCAN finite displacements for the vibrations and the Born charges, by forces and Berry phases, and HSE06 perturbation theory for the electronic permittivity, at 0 K, in its magnetic order", "program": "dft", "known_error": "In our tests of this method on magnetic insulators in which HSE06 gave a value, most of them with a U, the electronic permittivity was typically 5% from the measured one (12 crystals, whose mean errors reached 10%), and the static one typically 7% (15, many measured at room temperature, whose mean errors reached 21%)."}, "notes": ["Perturbation theory here doesn't take r²SCAN with spin, so the electronic permittivity is HSE06's, on the same structure.", "The indices and the reflectance, at normal incidence, hold well below the gap and above the vibrations, and the polarisability is by Clausius and Mossotti's relation. A single permittivity is a mean over directions, and the single index and the reflectance follow from the mean electronic permittivity. The principal indices are listed lowest first, and the birefringence is their spread.", "Tensors have x along a and y in the plane of a and b, and a Born tensor is that of the atom at its site's listed position, with a row for each direction of the field. An element's sites are numbered in the structure's order.", "The listed frequencies are harmonic, at Γ and transverse, with each degenerate set given once. Stability away from Γ wasn't calculated.", "The static permittivity is for a cell that keeps its shape, so it leaves out any part from a piezoelectric strain.", "The remaining notes are on the crystal's structure and ground state.", "In a wide-gap oxide of Ti, V, Nb, Ta, Mo or W, the gap in r²SCAN is typically 0 to 15% below the measured edge of absorption, by our tests.", "r²SCAN can choose the wrong magnetic order, or give one to a crystal that really has none."], "values": {"static_permittivity": 12.6, "electronic_permittivity": 3.74, "ionic_permittivity": 8.82, "refractive_index": 1.93, "principal_refractive_indices": [1.923, 1.94, 1.94], "birefringence": 0.017, "reflectance_below_the_gap": 0.101, "electronic_polarisability_Å3_per_formula_unit": 15.1, "static_permittivity_tensor": [[14.0, 0, 0], [0, 14.0, 0], [0, 0, 9.61]], "electronic_permittivity_tensor": [[3.77, 0, 0], [0, 3.77, 0], [0, 0, 3.7]], "born_charges_e": [{"site": "Gd", "mean": 4.21, "tensor": [[4.24, -0.67, 0], [-0.67, 4.24, 0], [0, 0, 4.15]]}, {"site": "Mo", "mean": 4.35, "tensor": [[4.41, 0, 0], [0, 4.41, 0], [0, 0, 4.23]]}, {"site": "O1", "mean": -2.58, "tensor": [[-2.87, 0.04, 0], [-0.04, -2.87, 0], [0, 0, -2.0]]}, {"site": "O2", "mean": -1.9, "tensor": [[-1.79, -0.95, -1.27], [-0.95, -1.79, -1.27], [-1.12, -1.12, -2.13]]}], "infrared_active_frequencies_cm-1": [62, 128, 152, 186, 249, 311, 326, 428, 454, 800, 893], "permittivity_that_each_adds": [2.3, 0.11, 0.86, 1.12, 0.01, 0.07, 3.0, 0.55, 0.0, 0.57, 0.23], "other_optical_frequencies_cm-1": [193, 235, 312, 364, 365, 959], "highest_polar_longitudinal_frequency_cm-1": 985}, "structure": {"cell": {"a": 4.127, "c": 15.593}, "sites": [["Gd", "4e", 0, 0, 0.317], ["Mo", "2a", 0, 0, 0], ["O", "4d", 0, 0.5, 0.25], ["O", "8i", 0.2393, 0.2393, 0.0692]], "relaxed_in": "r²SCAN", "starting_structure": "a calculated one from the Alexandria database"}, "ground_state": {"method": "r²SCAN", "program": "dft", "energy_above_hull_meV_per_atom": 77, "magnetic_order": "antiferromagnetic"}, "notes_on_the_results": {"notes": ["Of the 8.82 that the ions add to the mean permittivity, 3.00 comes from the vibration at 326 cm⁻¹ (kinetic energy 91% O), 2.30 from that at 62 cm⁻¹ (44% O, 29% Gd and 27% Mo) and 1.12 from that at 186 cm⁻¹ (34% Mo, 33% Gd and 33% O). The polar vibrations' mean frequency, weighted by what each adds and taken over inverse squares, is 111 cm⁻¹.", "The lowest optical vibration's kinetic energy is 44% O, 29% Gd and 27% Mo, and the highest one's 100% O.", "For comparison, the crystal was relaxed again and calculated wholly in PBEsol, with a U of 4.38 eV on Mo. Its volume there is 1.8% smaller. Its gap on the k-mesh is then 3.40 eV. That gives a mean electronic permittivity of 4.44 and a static one of 13.8, with the lowest vibration at 61 cm⁻¹. That relaxation, and any run in PBEsol with phonons or Berry phases, count in this record's times, but not in its values.", "The remaining notes are on the crystal's structure and ground state.", "The crystal lies 77 meV per atom above another structure of this formula, one from the Materials Project in space group C2/c."]}, "run_times": {"this_property": ["r²SCAN finite-difference Γ-point phonons with their ground state (9 atoms, 64 k-points, spin-polarised): 84 s on 16 vCPUs (AMD EPYC).", "r²SCAN single point with Berry-phase polarisation, 8 runs (9 atoms, 6×6×6 k-mesh, spin-polarised): 17 to 29 s each on 4 vCPUs, summing to 3.1 min.", "r²SCAN single point with Berry-phase polarisation, 4 runs (9 atoms, 6×6×6 k-mesh, spin-polarised): 17 to 22 s each on 16 vCPUs (AMD EPYC), summing to 75 s.", "HSE06 single point (9 atoms, 25 k-points, spin-polarised): 15 s on 16 vCPUs (Intel Xeon).", "HSE06 DFPT permittivity and Born charges with their ground state (9 atoms, 25 k-points, further k-points of its own for the field's response, spin-polarised): 1.9 min on 16 vCPUs (Intel Xeon).", "PBEsol+U single point, 2 runs (9 atoms, spin-polarised): 11 s (64 k-points) and 31 s (400 k-points) on 4 vCPUs (AMD EPYC).", "PBEsol+U relaxation (9 atoms, 64 k-points, spin-polarised, 6 steps): 20 s on 4 vCPUs (AMD EPYC).", "PBEsol+U single point with band energies, 2 runs (9 atoms, 400 k-points, spin-polarised): 35 s (bands at 40 k-points) and 45 s (bands at 87 k-points) on 4 vCPUs (AMD EPYC).", "PBEsol+U DFPT Γ-point phonons, permittivity and Born charges with their ground state (9 atoms, 64 k-points, further k-points of its own for the field's response, spin-polarised): 46 s on 16 vCPUs (AMD EPYC).", "Together these used 1.8 vCPU-hours."]}}